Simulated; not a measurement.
{"formula": "CaMg30MnO32", "space_group": "P4/mmm", "property": "electric field gradients and quadrupole couplings", "method": {"name": "r²SCAN+U (U = 1.7 eV on Mn)", "program": "dft", "known_error": "In our tests on 74 crystals, none a known magnet or with a U, 83 quadrupole couplings lay typically 10% from the measured ones, but small ones can be far off, and in four salts with nearly degenerate d orbitals Fe's Mössbauer splittings were mostly 1.6 to 3 times too large."}, "notes": ["The gradients are for atoms at rest. Vzz is the tensor's principal value of largest size. A coupling is the size of eQVzz/h, for the isotope's tabulated quadrupole moment Q (Stone, IAEA, INDC(NDS)-0833, 2021). A site's number counts its element's sites in the structure's order.", "The gradients are those of the magnetic state, whose order, uneven filling of the orbitals or slight distortion can give a site a gradient or an asymmetry that the structure's symmetry forbids. Where it makes a site's atoms differ, the largest is given. An NQR line leaves out the hyperfine field of that order, which would split it.", "The remaining notes are on the crystal's structure and ground state.", "In our tests on oxides of divalent Mn or Ni, the gap in r²SCAN with a U was mostly too narrow, by up to 1.8 eV.", "r²SCAN+U can choose the wrong magnetic order, or give one to a crystal that really has none."], "caution": "Some of these results are doubtful; see the notes after them.", "structure": {"cell": {"a": 8.474, "c": 8.474}, "sites": [["Ca", "1a", 0, 0, 0], ["Mg", "1b", 0, 0, 0.5], ["Mg", "1d", 0.5, 0.5, 0.5], ["Mg", "2e", 0, 0.5, 0.5], ["Mg", "2f", 0, 0.5, 0], ["Mg", "4j", 0.2521, 0.2521, 0], ["Mg", "4k", 0.2503, 0.2503, 0.5], ["Mg", "8s", 0.253, 0, 0.2531], ["Mg", "8t", 0.2493, 0.5, 0.2514], ["Mn", "1c", 0.5, 0.5, 0], ["O", "2g", 0, 0, 0.2627], ["O", "2h", 0.5, 0.5, 0.2571], ["O", "4i", 0, 0.5, 0.2531], ["O", "4l", 0.262, 0, 0], ["O", "4m", 0.2519, 0, 0.5], ["O", "4n", 0.2454, 0.5, 0], ["O", "4o", 0.2497, 0.5, 0.5], ["O", "8r", 0.2501, 0.2501, 0.2498]], "relaxed_in": "r²SCAN+U (U = 1.7 eV on Mn)", "starting_structure": "a calculated one from the Materials Project"}, "values": {"sites": {"Ca": {"Vzz_1e21_V_per_m2": 0.21, "asymmetry": 0.0, "isotope": "43Ca", "quadrupole_coupling_size_MHz": 0.207, "highest_NQR_line_MHz": 0.044}, "Mg1": {"Vzz_1e21_V_per_m2": -1.83, "asymmetry": 0.0, "isotope": "25Mg", "quadrupole_coupling_size_MHz": 8.79, "highest_NQR_line_MHz": 2.64}, "Mg2": {"Vzz_1e21_V_per_m2": -0.74, "asymmetry": 0.0, "isotope": "25Mg", "quadrupole_coupling_size_MHz": 3.55, "highest_NQR_line_MHz": 1.07}, "Mg3": {"Vzz_1e21_V_per_m2": 0.24, "asymmetry": 0.84, "isotope": "25Mg", "quadrupole_coupling_size_MHz": 1.16, "highest_NQR_line_MHz": 0.315}, "Mg4": {"Vzz_1e21_V_per_m2": -1.49, "asymmetry": 0.71, "isotope": "25Mg", "quadrupole_coupling_size_MHz": 7.18, "highest_NQR_line_MHz": 1.99}, "Mg5": {"Vzz_1e21_V_per_m2": 0.3, "asymmetry": 0.75, "isotope": "25Mg", "quadrupole_coupling_size_MHz": 1.43, "highest_NQR_line_MHz": 0.393}, "Mg6": {"Vzz_1e21_V_per_m2": -0.06, "asymmetry": 0.91, "isotope": "25Mg", "quadrupole_coupling_size_MHz": 0.29, "highest_NQR_line_MHz": 0.078}, "Mg7": {"Vzz_1e21_V_per_m2": -0.187, "asymmetry": 0.55, "isotope": "25Mg", "quadrupole_coupling_size_MHz": 0.899, "highest_NQR_line_MHz": 0.256}, "Mg8": {"Vzz_1e21_V_per_m2": 0.076, "asymmetry": 0.72, "isotope": "25Mg", "quadrupole_coupling_size_MHz": 0.365, "highest_NQR_line_MHz": 0.101}, "Mn": {"Vzz_1e21_V_per_m2": 0.78, "asymmetry": 0.0, "Vzz_axis": "along c (towards a neighbouring O)", "isotope": "55Mn", "quadrupole_coupling_size_MHz": 6.21, "highest_NQR_line_MHz": 1.86}, "O1": {"Vzz_1e21_V_per_m2": -2.62, "asymmetry": 0.0, "isotope": "17O", "quadrupole_coupling_size_MHz": 1.62, "highest_NQR_line_MHz": 0.486}, "O2": {"Vzz_1e21_V_per_m2": 0.27, "asymmetry": 0.0, "isotope": "17O", "quadrupole_coupling_size_MHz": 0.17, "highest_NQR_line_MHz": 0.051}, "O3": {"Vzz_1e21_V_per_m2": 0.33, "asymmetry": 0.94, "isotope": "17O", "quadrupole_coupling_size_MHz": 0.207, "highest_NQR_line_MHz": 0.055}, "O4": {"Vzz_1e21_V_per_m2": -2.69, "asymmetry": 0.08, "isotope": "17O", "quadrupole_coupling_size_MHz": 1.67, "highest_NQR_line_MHz": 0.499}, "O5": {"Vzz_1e21_V_per_m2": 0.42, "asymmetry": 0.37, "isotope": "17O", "quadrupole_coupling_size_MHz": 0.261, "highest_NQR_line_MHz": 0.076}, "O6": {"Vzz_1e21_V_per_m2": -0.4, "asymmetry": 0.15, "isotope": "17O", "quadrupole_coupling_size_MHz": 0.247, "highest_NQR_line_MHz": 0.074}, "O7": {"Vzz_1e21_V_per_m2": 0.22, "asymmetry": 0.94, "isotope": "17O", "quadrupole_coupling_size_MHz": 0.134, "highest_NQR_line_MHz": 0.036}, "O8": {"Vzz_1e21_V_per_m2": 0.071, "asymmetry": 0.94, "isotope": "17O", "quadrupole_coupling_size_MHz": 0.044, "highest_NQR_line_MHz": 0.012}}}, "ground_state": {"method": "r²SCAN+U", "program": "dft", "energy_above_hull_meV_per_atom": 20, "magnetic_order": "ferromagnetic", "kind_of_order_is_decided_in_this_method": false}, "notes_on_the_results": {"notes": ["By Löwdin's projections, Mn's d orbitals hold 5.31 electrons, and dxy + dx²−y² − (dxz + dyz)/2 − dz² is +0.01, with z along the axis of Vzz. These counts move charge from anions to cations, so they compare only between sites with like neighbours, and to about 0.03 electron. A positive imbalance makes Vzz more positive, but uneven p orbitals, which aren't counted, often outweigh it.", "Where the asymmetry is near 1, Vzz's sign and axis say little.", "The remaining notes are on the crystal's structure and ground state.", "The magnetic order is undecided, since the lowest states are too close to rank with confidence. The spins lie 8.5 Å or more apart and hardly couple, so they would be paramagnetic at all but the lowest temperatures.", "The gap depends on the order: in r²SCAN+U and on the same k-points, another state, with opposed spins and no net moment, has a gap that is 0.06 eV wider."]}, "run_times": {"this_property": ["r²SCAN+U single point with electric field gradients (64 atoms, 128 k-points, spin-polarised): 1.7 min on 16 vCPUs (AMD EPYC).", "r²SCAN+U single point (64 atoms, 128 k-points, spin-polarised): 2.2 min on 16 vCPUs (AMD EPYC).", "Together these used 63 vCPU-minutes."]}}